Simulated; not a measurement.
{"material": "amorphous Si₄₆Te₅₄", "nominal_atomic_percent": {"Si": 46.0, "Te": 54.0}, "how_its_cells_were_made": "A learned potential (a NEP) cooled 6 melts of about 100 atoms (starting temperature 1200 K) at 0.7 K/ps, under 0.3 GPa, and another, PET-MAD, annealed them. VASP, in r²SCAN+rVV10 without spin, then relaxed each glass's atoms and volume at 0 K. The melts were cooled under a load, which was chosen to bring six trial glasses near their measured densities. So fast a quench leaves more disorder than a real glass has, and the composition may really crystallise or unmix.", "cell": "Number 3 of 6. One cell's values scatter about the glass's.", "atoms_in_the_cell": {"Si": 46, "Te": 54}, "structure": {"method": "A learned potential's quench, last relaxed in r²SCAN+rVV10 by our DFT code.", "cubic_cell_side_angstrom": 14.738, "positions_angstrom": {"Si": [[5.32, 12.05, 14.1], [13.29, 4.88, 2.44], [6.33, 12.53, 6.0], [5.34, 8.55, 1.01], [6.79, 2.15, 4.37], [13.3, 11.13, 4.48], [3.75, 8.96, 11.4], [6.02, 9.94, 8.77], [3.98, 12.38, 6.03], [9.17, 0.98, 1.26], [3.51, 2.47, 8.87], [14.21, 8.95, 4.35], [2.11, 6.68, 2.29], [3.67, 6.93, 0.5], [12.06, 7.58, 10.48], [8.75, 0.59, 7.15], [5.0, 11.93, 9.57], [9.75, 12.91, 4.08], [5.28, 1.28, 5.95], [10.09, 3.14, 1.32], [4.59, 3.29, 6.99], [6.21, 13.97, 9.46], [13.7, 9.83, 8.0], [3.94, 2.98, 1.96], [12.34, 12.93, 1.36], [9.48, 0.9, 9.36], [7.8, 6.19, 1.66], [13.47, 10.76, 11.98], [13.51, 13.25, 14.07], [12.4, 2.89, 1.59], [0.78, 4.8, 1.76], [13.34, 4.24, 9.39], [7.14, 1.68, 2.12], [13.72, 2.38, 14.43], [6.84, 4.06, 1.26], [13.21, 2.14, 10.5], [10.75, 14.36, 2.43], [11.03, 10.91, 3.77], [4.99, 0.89, 1.63], [6.59, 14.52, 7.21], [1.39, 1.63, 8.3], [6.01, 8.47, 11.98], [6.93, 8.92, 14.07], [5.0, 5.86, 9.49], [3.54, 14.56, 5.32], [12.38, 7.58, 3.8]], "Te": [[9.41, 4.88, 3.1], [11.37, 9.21, 8.67], [12.18, 1.38, 3.61], [12.06, 8.79, 12.69], [8.81, 3.85, 13.93], [1.61, 2.63, 2.73], [0.91, 8.92, 2.23], [11.96, 0.7, 8.85], [4.82, 1.09, 10.57], [4.39, 8.03, 8.18], [12.83, 5.33, 4.88], [10.26, 5.85, 10.72], [8.94, 7.41, 14.46], [6.65, 7.94, 3.08], [8.84, 2.7, 5.76], [2.93, 12.62, 8.34], [0.35, 10.18, 10.11], [3.49, 14.01, 2.86], [5.45, 4.28, 3.66], [2.58, 4.7, 6.13], [11.95, 2.09, 12.67], [7.77, 9.5, 10.48], [0.29, 11.24, 13.91], [11.18, 10.69, 1.25], [6.28, 5.99, 11.69], [11.14, 4.82, 8.33], [3.92, 11.57, 11.93], [7.73, 11.36, 14.15], [0.47, 0.34, 14.49], [14.39, 12.75, 2.89], [14.33, 6.41, 10.25], [13.72, 12.02, 6.8], [0.21, 8.09, 6.63], [14.51, 3.33, 7.36], [10.27, 8.67, 4.7], [8.53, 1.1, 13.42], [2.96, 4.51, 10.26], [0.68, 0.91, 10.64], [12.36, 6.92, 1.34], [6.53, 4.58, 7.91], [7.5, 10.46, 6.81], [1.19, 0.42, 6.05], [8.5, 13.52, 10.46], [7.23, 12.85, 3.61], [8.56, 2.76, 10.6], [0.35, 4.5, 14.0], [12.18, 12.96, 11.95], [4.63, 14.51, 14.09], [2.39, 7.67, 13.21], [2.91, 10.69, 4.66], [4.08, 10.75, 1.16], [3.1, 6.96, 4.6], [4.5, 4.43, 14.61], [10.37, 13.52, 6.42]]}}, "density": {"method": "The volume that VASP's r²SCAN+rVV10 gave after the learned potential's quench.", "known_error": "It was about 4% under the measured density in 32 chalcogenide glasses and films.", "g_per_cm3": 4.24}, "thermal_conductivity": {"method": "Calculated by the harmonic theory of Allen and Feldman, in r²SCAN+rVV10 without spin, by our plane-wave PAW DFT code. That relaxed the cell's atoms again at its volume, to 0.003 eV/Å, and found its force constants by perturbation theory, at 300 eV and Γ. They were interpolated to 4×4×4 wavevectors, with the long-ranged forces of the Born charges. A mode's diffusivity sums its couplings to the others by the heat flux, and we gave that sum's delta function a Gaussian's standard deviation of 0.42 meV, which is four spacings of the lower half of the modes. The modes have Bose–Einstein statistics, and the structure is frozen at every temperature. Anharmonicity, the long free paths of sound waves, any electrons' heat and a film's interfaces are left out.", "known_error": "It usually reads low, and it failed its check on changes. For about 35 chalcogenide glasses and films at room temperature, it gave a median of about 0.75 of the measured value, and 0.6 to 1.15 for eight in ten. Most bulk selenides read about 0.7, as did Ge₂Sb₂Te₅, the best-measured film, while one laboratory's films and two Te-rich glasses mostly read high. It followed the changes among bulk Ge–Ga–Se glasses, but among like tellurides it did worse than assuming none. Other temperatures are unchecked, and many such glasses soften or crystallise below 600 K.", "at_300_k_w_per_m_k": 0.149, "along_x_y_and_z_at_300_k_w_per_m_k": [0.123, 0.178, 0.145], "by_temperature_w_per_m_k": {"100 K": 0.128, "150 K": 0.138, "200 K": 0.144, "250 K": 0.147, "300 K": 0.149, "400 K": 0.151, "500 K": 0.152, "600 K": 0.152}}, "dielectric_response": {"method": "Perturbation theory in r²SCAN+rVV10 by our DFT code, on one shifted k-point, with the ions' part from the harmonic modes at Γ. One soft mode can dominate that part in a cell.", "known_error": "These weren't checked against measurements, and defect levels in a quenched cell's gap can inflate them. In 99 chalcogenide cells the electronic constant was a median 6% above that of a method in VASP, and the static one 9%. In this cell, the program warned that the k-points may be too few for this response.", "electronic_dielectric_constant": 9.84, "static_dielectric_constant": 12.8, "mean_born_charges_e": {"Si": 1.18, "Te": -1.0}}, "run_times": ["r²SCAN+rVV10 relaxation, perturbation theory with a field and Allen–Feldman sums in our DFT code (100 atoms): 839 s on 16 vCPUs (AMD EPYC)."]}